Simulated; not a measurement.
{"formula": "Ag3BrCl3", "space_group": "P2_1/m", "property": "optical response and colour of a metal", "method": {"name": "r²SCAN+rVV10", "program": "dft", "known_error": "In our tests on 21 metals, its reflectance near 633 nm missed the measured one by 4 percentage points in the median, but by 19 to 28 in copper, TiN and AuAl₂, and in an earlier test by 38 in VN."}, "notes": ["The spectrum is that of independent particles, without local fields or spin–orbit coupling. The free electrons' damping isn't calculated, but taken as 0.1 eV. The transitions between bands are smeared by 0.1 eV, and their lifetimes, which would smooth peaks and dips, are left out.", "A reflectance is a flat surface's at normal incidence, and the colour is that of its mirror reflection in daylight. They and ε are means over polarisations. The film is free-standing and has that mean ε, and the sunlight is AM1.5G. The sphere is far smaller than the wavelength, and a value for a range is a mean over photon energy. The dip is the lowest clear local minimum from 390 to 750 nm, and its place is only rough.", "r²SCAN+rVV10 puts the filled d bands of Ag too high, so any transitions from them begin too low, in a true metal by some tenths of an eV.", "The lowest plasmon is taken as the first energy at which ε₁ rises through zero with an ε₂ under 2, or under 5 if that zero is sharp. The strongest peak of energy loss can lie far higher."], "caution": "The crystal's structure or ground state is in some doubt; see the notes after the results.", "structure": {"cell": {"a": 8.46, "b": 5.253, "c": 7.803, "beta": 113.76}, "sites": [["Ag", "2e", 0.1323, 0.25, 0.4451], ["Ag", "2e", 0.124, 0.25, -0.0545], ["Ag", "2e", 0.6186, 0.25, 0.1925], ["Br", "2e", 0.367, 0.25, 0.3038], ["Cl", "2e", 0.382, 0.25, 0.8071], ["Cl", "2e", 0.8916, 0.25, 0.5792], ["Cl", "2e", 0.8639, 0.25, 0.0774]], "relaxed_in": "r²SCAN+rVV10", "starting_structure": "a calculated one from the Alexandria database"}, "values": {"unscreened_plasma_energy_of_free_electrons_eV": 2.09, "least_unscreened_plasma_energy_over_polarisations_eV": 0.77, "polarisation_of_plasmon_and_onset": "in the direction in which the crystal conducts best", "lowest_plasmon_eV": 1.93, "interband_onset_eV": null, "width_of_clear_window_above_plasmon_eV": 2.49, "reflectance_percent": {"450 nm": 7, "550 nm": 4, "633 nm": 27, "650 nm": 32}, "permittivity_at_633_nm": {"ε1": 0.82, "ε2": 0.48}, "dip_in_reflectance": {"wavelength_nm": 550, "reflectance_percent": 4}, "interband_ε2": {"0.5 eV": 8.1, "0.75 eV": 27, "1 eV": 8.4, "1.25 eV": 2.8, "1.5 eV": 1.6, "2 eV": 0.36, "3 eV": 0.3, "5 eV": 2.2}, "colour_CIELAB": {"L*": 34, "a*": 38, "b*": 4, "C*": 38}, "sunlight_absorbed_by_an_opaque_piece_percent": 65, "daylight_through_a_10_nm_film_percent": 96, "width_of_hyperbolic_range_eV": 1.19, "absorption_of_a_small_sphere_in_water_um2_per_um3": {"400 to 700 nm": 4.7, "700 to 1350 nm": 28}, "mean_interband_ε2_from_800_to_2500_nm": 9.9}, "ground_state": {"method": "r²SCAN+rVV10", "program": "dft", "energy_above_hull_meV_per_atom": 12, "magnetic_order": "none"}, "notes_on_the_results": {"notes": ["The free electrons' plasma energy is 2.09 eV (3.4 along b, 1.1 at 13° from c and 0.8 at 36° from a). The plasmon is given for light polarised in the direction in which the crystal conducts best. With the transitions between bands, the lowest plasmon lies at 1.93 eV, where that polarisation's ε₁ rises through zero and ε₂, with the free electrons' part, is 0.40.", "Up to 8 eV, the mean ε₂ of the transitions between bands has local peaks of 28 at 0.7 eV and 4.5 at 6.0 eV. For light polarised in the direction in which the crystal conducts best, the ε₂ of the transitions between bands is already over 1 at 0.3 eV, the lowest energy that is looked at, so no onset is given. But it falls under 1 higher up. Counting only energies below 5 eV, it stays there longest from 1.50 eV, and that stretch ends at 4.42 eV. It stays under 1 from the plasmon up to 4.42 eV, which is a clear window of 2.49 eV.", "At 633 nm, by axis, ε is −0.87 + 0.53i at 19° from a, 0.15 + 0.40i along b and 3.2 + 0.51i at 43° from c. Depending on the polarisation, the reflectance runs from 8 to 57%, a contrast of 49 points.", "Between 0.5 and 5 eV, a small sphere of it in water absorbs with its most prominent peak at 1.64 eV, where its cross-section for each volume is 63 μm² per μm³ and ε is −3.4 + 1.3i for the polarisation that absorbs most. The sphere's plasmon needs ε₁ near −3.5 and a small ε₂.", "From 0.85 eV to 2.04 eV the crystal is hyperbolic: ε₁ is negative for one polarisation and positive for another, and in both larger in size than ε₂. The loss matters least at 1.62 eV, where ε is −3.7 + 1.4i at 22° from a and 2.8 + 1.1i at 45° from c. Its lower end is set by the positive ε₁, and just beyond it ε is 2.2 + 2.2i at 42° from c. Its upper end is set by the negative ε₁, and just beyond it ε is −0.20 + 0.23i at 20° from a. The next widest such range is from 0.32 to 0.62 eV.", "The remaining notes are on the crystal's structure and ground state.", "The crystal's relaxation moved far from the starting structure.", "Started from a learned potential's guess instead, DFT relaxes the crystal into another form, with space group P2_1/m and 22.91 Å³ per atom, which is 8 meV per atom lower, and which the energy above the hull doesn't count.", "By the formula's charges, there are holes on its Ag or its anions, which r²SCAN+rVV10 may spread too far. So the real crystal may have moments or a gap, as most other salts with such holes do in our calculations."]}, "run_times": {"this_property": ["r²SCAN+rVV10 single point with independent-particle optics (14 atoms, 200 k-points, 100-point k-mesh for the optics, 176 bands, k·p interpolation between the k-points): 61 s on 16 vCPUs (Intel Xeon)."]}}